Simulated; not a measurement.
{"formula": "Ge", "space_group": "Fd-3m", "property": "point defect", "of": {"defect": "N on Ge's site", "site": ["Ge", "8a", 0.125, 0.125, 0.125]}, "method": {"name": "r²SCAN supercell at one k-point, searched from several starting structures in PBEsol, corrected for its size, and set against HSE06's band edges", "program": "VASP 6.6.1, with our DFT code for the band edges and the permittivity, and pydefect 0.10.1 for the correction", "known_error": "Twenty donors' levels were 0.15 eV from measured ones on average, but the seven deeper than 0.1 eV were 0.4 off and the worst 1.4; formation energies were 0.5 eV off for Schottky and Frenkel pairs, nearly all in halides, and a like calculation of neutral oxygen vacancies was 0.8 eV off."}, "notes": ["N₂ is taken as no richer than at 1000 K and 1 bar, and all else is at 0 K."], "caution": "Some of these results are doubtful; see the notes after them.", "structure": {"origin_choice": 2, "cell": {"a": 15.249}, "sites": [["Ge", "8a", 0.125, 0.125, 0.125], ["Ge", "32e", 0.2169, 0.2169, 0.2169], ["Ge", "96g", 0.0674, 0.0674, 0.3704]], "relaxed_in": "r²SCAN", "starting_structure": "a calculated one from the Materials Project"}, "values": {"host_band_gap_eV": 1.42, "stable_charges": [1, 0], "transition_levels": [{"charges": "+1/0", "above_valence_band_eV": 1.37, "below_conduction_band_eV": 0.05, "kind": "probably a shallow donor"}], "formation_energy_with_fermi_level_at_valence_band_top_eV": {"+1": 1.81, "0": 3.19}, "formation_energy_with_fermi_level_in_mid_gap_eV": 2.52, "growth_for_these_energies": {"favours_the_defect": "most", "chemical_potentials_from_elements_at_0_K_eV": {"N": -1.03, "Ge": 0.0}, "in_equilibrium_with": ["the phases into which the crystal would decompose, in its place", "N₂ gas at 1000 K and 1 bar"]}, "unpaired_electrons": {"+1": 0, "0": 1}}, "ground_state": {"method": "r²SCAN", "program": "our DFT code", "energy_above_hull_meV_per_atom": 45, "magnetic_order": "none"}, "notes_on_the_results": {"notes": ["Charges from +1 to −1 were calculated, in a supercell of 68 atoms whose images lie 10.8 Å apart. There, at one mean-value k-point, away from Γ, VASP relaxed nine defect structures with PBEsol, and then, with r²SCAN, the best at each charge that the defect held. A relaxation stops, often at its first step in the second functional, once it is predicted to gain under 4 meV more in the first or 8 meV in the second, and that gain is counted. One that runs out of steps may have up to 50 meV left. The size correction (after Kumagai and Oba) uses a static permittivity of 11.6. Of three sites it is on the one that is lowest at a charge of +1, by 0.29 and 0.73 eV in PBEsol. Its other charges were started only there, and on another site its levels may differ.", "Aligned by the mean electrostatic potential, HSE06's valence-band top lies 0.13 eV below r²SCAN's, and its conduction-band bottom 0.21 eV above r²SCAN's, whose gap is 1.07 eV with the supercell's settings. Unless it is said below, a deep level stays put while those edges move, so its depth changes by that edge's shift.", "At a charge of 0 the electron has a wide orbital made of the band's own states, so that electron's energy is counted from the conduction-band bottom, and moves with it from r²SCAN to HSE06.", "At a charge of +1, it has 4 Ge at 2.11 Å, where Ge had 4 Ge at 2.43 Å. At a charge of 0, with one unpaired electron and 41% of the atoms' spin on one N and four Ge, it has 4 Ge at 2.11 Å, where Ge had 4 Ge at 2.43 Å.", "These energies put the crystal 45 meV per atom above its competing phases of other formulas, so it is taken as level with them, which narrows the chemical potentials' range or fixes them.", "With the Fermi level at the valence-band top, the formation energy is 4.89 eV at a charge of −1. By these runs that charge is never stable, and in a larger cell the defect may not keep it.", "The level (+1/0) is probably shallow, since nearly all of its depth is the correction for the cell's size. Only the nearest neighbours are listed, so longer bonds may be left out.", "The remaining notes are on the crystal's structure and ground state.", "Another structure of this formula, a measured one (COD 9011999) in space group Fd-3m too but with its atoms arranged differently, lies 44 meV per atom below the crystal.", "At its size, the gap in r²SCAN is typically 20 to 40% too narrow, by our tests, and can be under half the real one."]}, "run_times": {"this_property": ["Our DFT code, r²SCAN single point (34 atoms, 16 k-points): 17 s on 4 vCPUs (AMD EPYC).", "Our DFT code, HSE06 single point with band energies (34 atoms, 16 k-points, bands at 1 k-point): 1.9 min on 32 vCPUs (AMD EPYC).", "Our DFT code, r²SCAN single point with band energies (34 atoms, 3×3×3 k-mesh, bands at 4 k-points): 10 s on 16 vCPUs (AMD EPYC).", "Our DFT code, r²SCAN DFPT Γ-point phonons, permittivity and Born charges with their ground state (34 atoms, 3×3×3 k-mesh, 4×4×4 k-mesh for the density and further k-points of its own for the field's response): 4.8 min on 16 vCPUs (AMD EPYC).", "pydefect, finite-size charge corrections, 9 runs: 2 to 3 s each on 4 vCPUs (AMD EPYC), summing to 24 s.", "Its runs, timed or not, include those on the perfect crystal, and any on an element, but not those behind its hull of competing phases."]}}